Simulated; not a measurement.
{"formula": "Co2FeGa", "space_group": "P4/mmm", "property": "optical response and colour of a metal", "method": {"name": "r²SCAN", "program": "dft", "known_error": "In our tests on 21 metals, its reflectance near 633 nm missed the measured one by 4 percentage points in the median, but by 19 to 28 in copper, TiN and AuAl₂, and in an earlier test by 38 in VN."}, "notes": ["The spectrum is that of independent particles, without local fields or spin–orbit coupling. The free electrons' damping isn't calculated, but taken as 0.1 eV. The transitions between bands are smeared by 0.1 eV, and their lifetimes, which would smooth peaks and dips, are left out.", "A reflectance is a flat surface's at normal incidence, and the colour is that of its mirror reflection in daylight. They and ε are means over polarisations. The film is free-standing and has that mean ε, and the sunlight is AM1.5G. The sphere is far smaller than the wavelength, and a value for a range is a mean over photon energy. The dip is the lowest clear local minimum from 390 to 750 nm, and its place is only rough.", "These are the figures of the magnetic order that is given, and can change much with that order. The plasma energy and colour can be far off if the moments are false.", "The lowest plasmon is taken as the first energy at which ε₁ rises through zero with an ε₂ under 2, or under 5 if that zero is sharp. The strongest peak of energy loss can lie far higher. Over 8 eV ε₁ often grazes zero, so the plasmon can be many eV wide, and another zero could have counted. Its energy hasn't been tested against measurement.", "The remaining notes are on the crystal's structure and ground state.", "r²SCAN puts the magnetic metals Cr, Fe and Co too low in energy beside many of their compounds, so one that has been made can seem unstable, most of all where that element is among its competing phases.", "r²SCAN can give a metal moments that are too large, or that the real one lacks, and can choose the wrong order."], "structure": {"cell": {"a": 2.889, "c": 5.583}, "sites": [["Co", "2g", 0, 0, 0.2432], ["Fe", "1c", 0.5, 0.5, 0], ["Ga", "1d", 0.5, 0.5, 0.5]], "relaxed_in": "r²SCAN", "starting_structure": "a calculated one from the Open Quantum Materials Database"}, "values": {"unscreened_plasma_energy_of_free_electrons_eV": 3.99, "least_unscreened_plasma_energy_over_polarisations_eV": 0.91, "polarisation_of_plasmon_and_onset": "across c", "lowest_plasmon_eV": 16.32, "interband_onset_eV": null, "reflectance_percent": {"450 nm": 64, "550 nm": 57, "633 nm": 56, "650 nm": 56}, "permittivity_at_633_nm": {"ε1": 11, "ε2": 31}, "dip_in_reflectance": {"wavelength_nm": 740, "reflectance_percent": 51}, "interband_ε2": {"0.5 eV": 20, "0.75 eV": 19, "1 eV": 37, "1.25 eV": 30, "1.5 eV": 27, "2 eV": 31, "3 eV": 17, "5 eV": 7.5}, "colour_CIELAB": {"L*": 81, "a*": 2, "b*": -5, "C*": 5}, "sunlight_absorbed_by_an_opaque_piece_percent": 42, "daylight_through_a_10_nm_film_percent": 15, "width_of_hyperbolic_range_eV": 0.3, "absorption_of_a_small_sphere_in_water_um2_per_um3": {"400 to 700 nm": 10, "700 to 1350 nm": 4.2}, "mean_interband_ε2_from_800_to_2500_nm": 27}, "ground_state": {"method": "r²SCAN", "program": "dft", "energy_above_hull_meV_per_atom": 43, "magnetic_order": "antiferromagnetic"}, "notes_on_the_results": {"notes": ["The free electrons' plasma energy is 3.99 eV (4.8 across c and 0.9 along c). The plasmon is given for light polarised across c, where the crystal conducts best. That polarisation's ε₁ first rises through zero at 0.75 eV, but with an ε₂ of 24 that is too damped to count as a plasmon. The lowest zero that is sharp, or has little loss, is the plasmon at 16.32 eV.", "Up to 8 eV, the mean ε₂ of the transitions between bands has local peaks of 36 at 1.0 eV and 32 at 2.0 eV. For light polarised across c, the ε₂ of the transitions between bands is already over 1 at 0.3 eV, the lowest energy that is looked at, so no onset is given. A clear window, in which it stays under 1 just above the plasmon, is looked for only where the plasmon lies under 5 eV.", "At 633 nm, depending on the polarisation, it reflects 55% across c and 59% along c, a contrast of 4 points.", "The absorption of a small sphere of it in water has no strong, clear peak between 0.5 and 5 eV, but rises to 57 μm² per μm³ by 5 eV. The sphere's plasmon needs ε₁ near −3.5 and a small ε₂.", "From 0.3 eV, the lowest energy that is looked at, to 0.60 eV the crystal is hyperbolic: ε₁ is negative for one polarisation and positive for another, and in both larger in size than ε₂. The loss matters least at 0.39 eV, where ε is −103 + 57i across c and 43 + 24i along c. Its upper end is set by the negative ε₁, and just beyond it ε is −25 + 26i across c.", "The remaining notes are on the crystal's structure and ground state.", "The crystal lies 43 meV per atom above another structure of this formula, a measured one (COD 1524168) in space group Fm-3m."]}, "run_times": {"this_property": ["r²SCAN single point with independent-particle optics (8 atoms, 2,312 k-points, 1,156-point k-mesh for the optics, 126 bands, k·p interpolation between the k-points, spin-polarised): 95 s on 16 vCPUs (AMD EPYC)."]}}